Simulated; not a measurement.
{"material": "amorphous Cu₇₂Nb₂₈", "nominal_atomic_percent": {"Cu": 72.0, "Nb": 28.0}, "how_its_cells_were_made": "The learned potential PET-MAD-S 1.6 cooled 6 melts of about 100 atoms (starting temperature 1700 to 1900 K) at 13 to 15 K/ps, with its pressure corrected to DFT's, to 45% of their starting temperature, and then to 300 K in a few ps. VASP, in r²SCAN at one k-point, without spin, then relaxed each glass's atoms and volume at 0 K. So fast a quench leaves more disorder than a real glass has, and the composition may really crystallise or unmix.", "caution": "Some of these results are doubtful; see the notes after them.", "cell": "Number 3 of 6. One cell's values scatter about the glass's.", "atoms_in_the_cell": {"Cu": 72, "Nb": 28}, "structure": {"method": "A learned potential's quench, relaxed in r²SCAN by VASP.", "cubic_cell_side_angstrom": 11.091, "positions_angstrom": {"Cu": [[7.38, 4.68, 5.56], [6.65, 8.7, 5.7], [10.3, 8.08, 6.32], [1.85, 4.6, 7.56], [9.42, 3.38, 4.7], [11.07, 6.06, 7.35], [6.07, 3.45, 9.0], [3.83, 6.69, 9.9], [5.33, 4.41, 4.43], [9.52, 10.67, 5.75], [3.75, 8.02, 5.69], [0.72, 10.29, 4.83], [4.78, 10.1, 2.47], [10.66, 8.62, 0.34], [8.72, 10.11, 1.0], [5.2, 9.88, 7.31], [9.96, 6.19, 10.92], [8.3, 1.13, 10.56], [9.15, 3.49, 11.0], [0.82, 10.59, 10.53], [8.53, 0.52, 8.03], [2.3, 6.9, 7.95], [6.82, 8.23, 1.32], [1.19, 5.9, 9.93], [1.92, 3.5, 9.74], [3.69, 3.36, 2.81], [4.94, 8.92, 10.03], [0.42, 3.85, 5.78], [2.33, 1.01, 9.52], [9.05, 6.74, 8.55], [6.89, 8.09, 8.18], [7.87, 5.04, 9.72], [8.12, 6.87, 6.37], [8.42, 8.27, 10.37], [6.04, 1.41, 10.26], [0.08, 8.22, 3.92], [5.46, 4.93, 2.01], [8.77, 8.54, 4.62], [6.87, 3.28, 0.44], [9.65, 10.36, 9.83], [5.74, 6.52, 5.63], [8.86, 9.26, 7.74], [4.92, 10.25, 4.87], [5.3, 8.09, 3.71], [9.74, 10.37, 3.27], [4.52, 0.09, 9.18], [9.17, 4.53, 7.05], [1.45, 8.53, 6.37], [7.08, 11.05, 5.93], [6.36, 7.01, 10.25], [6.18, 1.27, 7.79], [6.95, 10.27, 9.27], [4.21, 1.13, 6.26], [7.64, 1.16, 1.82], [5.37, 4.97, 10.74], [3.9, 2.36, 8.25], [1.58, 1.22, 5.74], [5.4, 3.43, 6.63], [6.38, 5.59, 7.85], [8.43, 1.18, 4.17], [2.87, 10.33, 6.09], [7.57, 5.74, 0.96], [3.97, 4.7, 8.7], [4.08, 2.81, 10.62], [10.54, 4.37, 9.06], [7.67, 2.39, 6.22], [3.83, 5.52, 6.42], [8.38, 2.85, 8.68], [0.37, 4.07, 0.39], [4.68, 7.48, 7.82], [6.27, 10.45, 0.53], [1.52, 2.31, 7.71]], "Nb": [[2.67, 9.43, 8.62], [3.38, 10.65, 0.47], [9.92, 5.93, 4.57], [4.3, 7.5, 1.3], [1.11, 3.98, 3.13], [2.63, 8.82, 3.33], [0.99, 6.58, 1.98], [3.5, 5.97, 3.54], [0.35, 10.81, 7.65], [11.09, 1.54, 3.82], [7.37, 6.51, 3.53], [9.26, 7.62, 2.15], [1.95, 1.94, 1.11], [5.02, 1.54, 1.6], [5.68, 1.71, 4.17], [2.91, 4.97, 0.75], [10.77, 1.79, 9.71], [2.13, 8.2, 11.07], [2.96, 3.35, 5.3], [9.64, 4.57, 2.2], [10.34, 1.37, 1.29], [7.17, 10.08, 3.25], [0.9, 10.27, 2.05], [7.4, 3.48, 3.07], [2.95, 0.79, 3.54], [10.22, 1.97, 6.9], [0.11, 8.32, 8.93], [1.5, 6.23, 5.15]]}}, "density": {"method": "The volume that VASP's r²SCAN gave after the learned potential's quench.", "known_error": "Against 31 measured amorphous metals it was 3% high on average, and its root-mean-square error in a change was 9%.", "g_per_cm3": 8.74}, "resistivity": {"method": "Calculated by the Kubo–Greenwood formula, in r²SCAN without spin, by our plane-wave PAW DFT code, at 500 eV on a shifted 3×3×3 mesh. The formula's delta function is broadened to a half-width of 0.1 eV at 1/e of its height. The conductivity is averaged over the axes. The structure is VASP's relaxed one, with no thermal motion, so the temperature enters only by the Fermi function. Spin–orbit coupling, localisation beyond the cell, and a real sample's impurities, voids and surfaces are left out.", "known_error": "It narrowly missed our bar on 93 measured amorphous metals with under 40% of Mn, Fe and Co. It was about 10% low on average, and the root-mean-square error of the logarithm was 26% (32% among films), against 53% for one constant. By a split made afterwards, the 71 that are based on transition metals give 21% against 28%, with 83% of clearly different pairs in the right order, where our bar is 85%. All ten that measure over 300 µΩ cm came out at 0.4 to 0.7 of that. Only one of the 93 held nitrogen, and none was a boride or phosphide of an early transition metal.", "at_300_k_microohm_cm": 126.0, "at_other_broadenings_microohm_cm": {"0.05 eV": 131.0, "0.2 eV": 126.0, "0.4 eV": 123.0}, "notes_on_the_results": {"cautions": ["Among the checked alloys that were calculated at 100 to 200 µΩ cm, one constant did as well as this method (22%), so a small difference from another such alloy may not be real."]}}, "density_of_states": {"method": "Our sums over the same levels, in r²SCAN without spin, by our plane-wave PAW DFT code, each broadened by exp(−x²/s²) with s = 0.15 eV, and counting both spins.", "known_error": "It wasn't checked against measurements. A measured Sommerfeld coefficient is larger than the bare one, by the electrons' coupling to vibrations and spins.", "at_the_fermi_level_per_ev_and_atom": 0.58}, "notes_on_the_results": {"caution": ["Some or all of this alloy's cells have partly unmixed, into domains about as wide as a cell. So the values can depend on the cell's size, and needn't be a uniform glass's."]}, "run_times": ["r²SCAN ground state and Kubo–Greenwood sums in our DFT code (100 atoms): 294 s on 16 vCPUs (AMD EPYC)."]}